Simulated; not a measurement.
{"film": "amorphous In–Ga–Zn oxide (In:Ga:Zn = 1:4:1)", "defect": "one added H", "method": "Plane-wave PAW DFT in VASP 6.6.1, with the potentials In_d, Ga_d_GW, Zn, O and H, at 450 eV, in a periodic amorphous cell of about 72 metal atoms, made self-consistent at the one k-point (¼, ¼, ¼). Each run begins with a rough one in PBEsol, which in a charged cell gives a BRMIX warning, as it starts from neutral atoms. Every run is a single point at a structure that r²SCAN relaxed in our DFT code, in a cell that a learned potential had quenched. A defect's structure is a minimum from a search about one site. It needn't be the lowest there, nor its charge the stable one. The cell has one defect for about 100 O, and a uniform background cancels any charge. Its O are matched to the perfect film's by the least movement, which also names any vacant site, and a distance from the defect is from the nearest of that site and its H. r²SCAN and LAK are meta-GGAs, and HSE06 is a screened hybrid. A quadrupole coupling, as NMR sees it, is C_Q = eQV_zz/h, where V_zz is the largest principal value in size of the electric field gradient at the nucleus, with the atoms at rest and no spin. η is that tensor's asymmetry, from 0 to 1, and near 1 the sign of C_Q means little. Q is 2.85783 for ²H, −25.58 for ¹⁷O, 772 for ¹¹⁵In, 107 for ⁷¹Ga and 122 for ⁶⁷Zn, in mb (Pyykkö, Mol. Phys. 116, 1328, 2018), the last good to 8%. The cores are frozen, so their polarisation is left out. The atoms described are any H, any hydroxyl's O, the nearest metal to any H on metal and, where electrons are trapped, the nearby metal or pair of metals whose spheres gain most s electrons in r²SCAN. Beside an H, those must also match the metals that hold the electrons in our DFT code. If that leaves no O or no metal, the most changed one is added, which is that within 4 Å whose 1s level the defect moves most, up or down. In, Ga and Zn count as bonded to O within 2.65, 2.35 and 2.5 Å, and to H within 2.45, 2.2 and 2.25, and H to O within 1.3.", "film's_making": "The film is modelled by 8 cubic, periodic and stoichiometric cells of 174 atoms, with no surface and no hydrogen of their own. A learned potential cooled each from a melt, at 10 K/ps from 1,900 to 700 K, at no pressure. r²SCAN relaxed the cells to zero pressure, though a cube keeps a shear stress of about 1 GPa, and aged them: it put a vacancy (neutral, and +2) or a proton at each O, or a hydride beside each metal atom, relaxed, undid that and relaxed again, and kept any form that was over 0.04 eV lower with no O–O or metal–metal bond. A wider search can still find lower ones. A sputtered or ALD film isn't made so, and its structure may differ.", "known_errors": "Against PySCF's r²SCAN with all electrons in 11 small molecules, the gradients at In, Ga and Zn were on average 10 to 12% too small with the usual potentials, and 2 to 4% with semicore ones, which free the next s and p shells. With either they were about 4% too small at O, and 3% too large at H. In four cells of amorphous InGaZnO₄, semicore potentials raised In's by 10%, Ga's by 9% and Zn's by 4%. No value here is corrected for that. In five defects' cells with the usual potentials, a cutoff of 600 eV or four k-points moved an element's in r²SCAN by under 1% on average. No larger cell was tried, and no second code has repeated a film.", "lab_check": "Against seven measured couplings of Zn, Ga and O in crystalline oxides and hydroxides, r²SCAN's median miss was 20%, which misses our bar of 15%, LAK's 20% and HSE06's 18%. r²SCAN's were 20 to 26% too small at three Ga, 43% at the one Zn, and up to 17% too large at three O. With semicore potentials, which we tried afterwards, its median miss was 18%. We found none at In or H, or in a film.", "series": "Quadrupole couplings: added H atoms in amorphous In–Ga–Zn oxide (In:Ga:Zn = 1:4:1)", "cell": {"name": "cell 1, site 158", "atoms_with_no_defect": "In12 Ga48 Zn12 O102", "side_Å": 12.91, "film's_density_g/cm³": 5.53}, "charge": "−1", "hydrogen_is": "a hydroxyl", "atoms_within_4_Å_of_the_defect_or_described_below,_by_their_numbers_in_this_cell,_xyz_in_Å": "H 174: 0.00 0.00 0.00; O 96: 0.78 -0.53 0.24; O 158: -0.62 2.24 -0.28; O 173: -0.03 -0.40 -2.31; Ga 13: 1.47 -1.18 -1.43; Ga 51: 1.88 0.40 1.66; O 83: 0.18 0.69 2.53; Ga 25: 1.16 2.60 -0.69; O 146: 2.19 2.00 0.72; O 163: 2.38 0.51 -1.90; In 1: -1.17 2.15 1.90; O 115: -2.76 1.21 0.85; O 76: 0.10 -3.02 -0.83; Ga 58: -1.10 -3.01 0.59; O 106: -0.90 -2.20 2.24; Ga 55: -2.27 2.09 -1.14; O 110: -2.75 0.40 -1.80; Ga 16: 0.89 0.95 -3.19; Ga 49: -1.71 -0.39 -3.22; O 74: -2.80 -2.40 0.20; In 7: -3.68 -0.46 -0.12; O 94: 2.90 -2.32 -0.79; O 141: 1.03 2.74 -2.56; In 0: 3.70 -1.53 1.40", "about_this_form": ["Its H is bonded as at charge +1, and metals nearby trap the two further electrons. Except in Ga-rich films with no In, such forms nearly always lie over their site's form at +1 in HSE06, even with the Fermi level at the conduction edge."], "nuclei": [{"nucleus": "²H of atom 174", "is": "a hydroxyl's H", "neighbours_(and_how_many_O_each_metal_has)": "nearest O at 0.969 and 2.34 Å; its O has Ga at 1.92 Å (5 O), Ga at 2.02 Å (4 O)", "C_Q_MHz": {"r²SCAN": 0.291, "LAK": 0.292, "HSE06": 0.293}, "η": {"r²SCAN": 0.05, "LAK": 0.05, "HSE06": 0.05}}, {"nucleus": "¹⁷O of atom 96", "is": "a hydroxyl's O", "neighbours_(and_how_many_O_each_metal_has)": "Ga at 1.92 Å (5 O), Ga at 2.02 Å (4 O); H at 0.969 Å", "from_the_defect_Å": 0.97, "in_the_perfect_film": "Ga at 1.81 Å (4 O), Ga at 2.01 Å (6 O), In at 2.10 Å (6 O)", "moved_from_there_Å": 1.17, "in_the_perfect_film_in_r²SCAN": {"C_Q_MHz": 5.64, "η": 0.61}, "C_Q_MHz": {"r²SCAN": -6.87, "LAK": -7.13, "HSE06": -6.85}, "η": {"r²SCAN": 0.81, "LAK": 0.71, "HSE06": 0.84}}, {"nucleus": "¹¹⁵In of atom 0", "is": "a metal with a share of the trapped electrons", "neighbours": "O at 2.11, 2.23, 2.27 and 2.46 Å; nearest metal Ga at 2.66 Å", "from_the_defect_Å": 4.24, "in_the_perfect_film": "O at 2.10, 2.13, 2.17, 2.21, 2.21 and 2.34 Å; nearest metal Zn at 3.06 Å", "moved_from_there_Å": 0.4, "s_electrons_gained_in_r²SCAN": 0.19, "in_the_perfect_film_in_r²SCAN": {"C_Q_MHz": -197, "η": 0.53}, "C_Q_MHz": {"r²SCAN": -432, "LAK": -444, "HSE06": -459}, "η": {"r²SCAN": 0.17, "LAK": 0.17, "HSE06": 0.17}}], "other_atoms_within_4_Å": {"columns": "the atom (and its neighbours), its distance from the defect in Å, C_Q in MHz in the perfect film in r²SCAN, the same here in r²SCAN, LAK and HSE06, and η here in r²SCAN", "rows": ["O 158 (InGa2) 2.34 5.26 4.92 4.60 5.12 0.90", "O 173 (Ga3) 2.35 4.50 4.50 4.22 4.70 0.21", "Ga 13 (5 O, was 6 O) 2.36 -13.5 22.6 22.9 23.1 0.26", "Ga 51 (4 O) 2.54 18.4 -12.5 -14.3 -13.1 0.33", "O 83 (InGa2) 2.63 4.90 5.41 5.04 5.65 0.27", "Ga 25 (4 O) 2.93 19.5 19.9 20.1 -20.6 0.98", "O 146 (Ga2Zn) 3.05 5.69 5.97 5.65 6.14 0.36", "O 163 (Ga3) 3.08 4.16 -3.99 -3.80 -4.10 0.72", "In 1 (6 O) 3.10 213 204 203 212 0.61", "O 115 (In2Ga2) 3.13 2.33 2.66 2.51 2.80 0.81", "O 76 (InGa2, was InGa3) 3.14 3.58 4.01 3.87 4.12 0.90", "Ga 58 (4 O) 3.26 8.4 -11.3 -11.4 -11.8 0.79", "O 106 (Ga3) 3.26 4.94 4.88 4.61 5.03 0.41", "Ga 55 (5 O) 3.29 14.7 15.8 15.9 16.3 0.23", "O 110 (InGa2) 3.31 5.88 5.83 5.38 6.08 0.04", "Ga 16 (5 O) 3.45 -19.1 -19.7 -19.8 -20.5 0.29", "Ga 49 (5 O) 3.67 -13.9 14.6 14.6 15.1 0.27", "O 74 (InGa2) 3.69 5.41 5.38 5.03 5.59 0.21", "In 7 (5 O, was 6 O) 3.71 -242 254 248 268 0.76", "O 94 (In2Ga2) 3.79 1.43 -2.14 -2.05 -2.23 0.57", "O 141 (Ga3) 3.89 5.79 5.81 5.41 6.04 0.80"]}, "run_times": ["r²SCAN ground state, with core levels and field gradients, in VASP, 2 runs (174 to 175 atoms): 453 to 936 s each on 16 vCPUs (AMD EPYC).", "LAK ground state, with core levels and field gradients, in VASP (175 atoms): 949 s on 16 vCPUs (AMD EPYC).", "HSE06 ground state, with core levels and field gradients, in VASP (175 atoms): 4,275 s on 16 vCPUs (Intel Xeon)."]}